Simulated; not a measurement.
{"formula": "Ag8Zn4In", "space_group": "C2/m", "property": "relaxed structure and formation energy", "method": {"name": "r²SCAN", "program": "dft", "known_error": "On alloys and other crystals with few anions or none in our tests, it missed measured formation enthalpies by 0.05 eV per atom and volumes by 1.5% on average. Its competing phases and elements may have used any of our builds. Put on one zero, their energies agreed within 0.13 meV per atom in nine of ten, but about one magnetic run in fifty ended in another state."}, "notes": ["A learned potential took the relaxation's first steps, and DFT finished it. No distortion of lower symmetry was looked for, except any that an order of spins or orbitals brings, so the crystal may be unstable against one.", "The hull is built from a list of measured and predicted phases of these elements, in the same method. Most of those were relaxed by a learned potential and then loosely by DFT, which in a few left the potential's cell as it was.", "In our tests the cohesive energies of 22 transition metals missed by 0.4 eV per atom on average, and a compound carries its elements' errors in proportion.", "The states at the Fermi level are averaged over about 0.1 eV.", "A label such as Ag1 counts that element's sites, in the structure's order.", "The formation energy is relative to fcc Ag, hcp Zn and tetragonal In.", "Our list of phases has no other structure of this formula, so none was compared."], "structure": {"cell": {"a": 9.156, "b": 4.218, "c": 11.334, "beta": 98.8}, "sites": [["Ag", "4i", 0.0725, 0, 0.7609], ["Ag", "4i", 0.2437, 0, 0.3202], ["Ag", "4i", 0.3149, 0, 0.0791], ["Ag", "4i", 0.4408, 0, 0.6075], ["Zn", "4i", 0.1431, 0, 0.5376], ["Zn", "4i", 0.3741, 0, 0.8315], ["In", "2a", 0, 0, 0]], "relaxed_in": "r²SCAN", "before_relaxation": {"source": "a calculated one from the Alexandria database", "space_group": "C2/m", "cell": {"a": 9.379, "b": 3.951, "c": 12.202, "beta": 94.97}, "sites": [["Ag", "4i", 0.066, 0, 0.7658], ["Ag", "4i", 0.2421, 0, 0.3184], ["Ag", "4i", 0.3009, 0, 0.0835], ["Ag", "4i", 0.4513, 0, 0.6075], ["Zn", "4i", 0.1495, 0, 0.5382], ["Zn", "4i", 0.374, 0, 0.8274], ["In", "2a", 0, 0, 0]]}}, "values": {"formation_energy_eV_per_atom": -0.018, "energy_above_hull_meV_per_atom": 30, "cohesive_energy_eV_per_atom": 2.42, "band_gap_eV": 0.0, "states_at_fermi_level_per_eV_per_atom": 0.24, "unenhanced_sommerfeld_coefficient_mJ_per_K2_per_mol_of_atoms": 0.57, "density_g_per_cm3": 9.51, "volume_Å3_per_atom": 16.64, "magnetic_order": "none", "dimensions_of_bonding": 3, "is_polar": false, "nearest_neighbours_Å": {"Zn–Zn": 2.63, "Ag–Zn": 2.7, "Ag–Ag": 2.81, "Ag–In": 2.89}, "neighbours": {"Ag1": "4 Zn (1 at 2.71, 1 at 2.76 and 2 at 2.97 Å), 7 Ag at 2.87 to 2.93 Å and 1 In at 2.89 Å [cuboctahedron]", "Ag2": "5 Zn (3 at 2.76 and 2 at 2.83 Å) and 7 Ag (1 at 2.88, 4 at 2.90 and 2 at 2.93 Å) [cuboctahedron]", "Ag3": "5 Ag (2 at 2.87 and 3 at 2.90 Å), 4 Zn (1 at 2.87, 1 at 2.94 and 2 at 3.00 Å) and 3 In (1 at 2.89 and 2 at 2.93 Å) [cuboctahedron]", "Ag4": "6 Zn at 2.70 to 2.99 Å and 6 Ag (1 at 2.81, 3 at 2.88 and 2 at 2.90 Å) [cuboctahedron]", "Zn1": "3 Zn (1 at 2.63 and 2 at 3.08 Å) and 9 Ag at 2.71 to 2.99 Å [cuboctahedron]", "Zn2": "10 Ag at 2.70 to 3.00 Å and 2 In at 2.96 Å [cuboctahedron]", "In": "8 Ag (4 at 2.89 and 4 at 2.93 Å) and 4 Zn at 2.96 Å [cuboctahedron]"}, "lowest_mixture_of_other_formulas": [{"formula": "Ag6Zn7", "space_group": "R-3m", "share_of_atoms": 0.375, "formation_energy_eV_per_atom": -0.052, "structure_is_from": "Alexandria"}, {"formula": "Ag2Zn", "space_group": "P-62m", "share_of_atoms": 0.317, "formation_energy_eV_per_atom": -0.038, "structure_is_from": "Alexandria"}, {"formula": "Ag3In", "space_group": "Pmmn", "share_of_atoms": 0.308, "formation_energy_eV_per_atom": -0.054, "structure_is_by_analogy": true}], "energy_above_that_mixture_meV_per_atom": 30}, "notes_on_the_results": {"notes": ["No lower state came from starting with parallel spins."]}, "run_times": {"relaxation_and_ground_state": ["The learned potential PET-MAD, first guess at the structure, which DFT may not use (13 atoms): 16 s on 4 vCPUs (Intel Xeon).", "r²SCAN single point, 2 runs (13 atoms): 12 s (180 k-points, light settings) and 14 s (48 k-points, spin-polarised) on 4 vCPUs (AMD EPYC).", "r²SCAN single point, 3 runs (13 atoms): from 12 s (180 k-points, spin-polarised, light settings) to 17 s (480 k-points) on 16 vCPUs, summing to 41 s.", "r²SCAN relaxation, 3 runs (13 atoms): from 12 s (200 k-points, 2 steps) to 34 s (480 k-points, 8 steps) on 16 vCPUs (AMD EPYC), summing to 75 s.", "r²SCAN single point with band energies (13 atoms, 225 k-points, bands at 318 k-points): 30 s on 16 vCPUs (AMD EPYC).", "Together these used 42 vCPU-minutes."]}}